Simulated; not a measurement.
{"formula": "NaRh2(P2O7)2", "space_group": "P-1", "property": "relaxed structure and formation energy", "method": {"name": "r²SCAN", "program": "dft", "known_error": "On oxides and halides in our tests, it missed measured formation enthalpies by 0.07 eV per atom and volumes by 1% on average. Its competing phases and elements may have used any of our builds. Put on one zero, their energies agreed within 0.13 meV per atom in nine of ten, but about one magnetic run in fifty ended in another state."}, "notes": ["The hull is built from a list of measured and predicted phases of these elements, in the same method. Most of those were relaxed by a learned potential and then loosely by DFT, which in a few left the potential's cell as it was.", "In our tests the cohesive energies of 22 transition metals missed by 0.4 eV per atom on average, and a compound carries its elements' errors in proportion.", "The states at the Fermi level are averaged over about 0.1 eV.", "A label such as Rh1 counts that element's sites, in the structure's order.", "The formation energy is relative to bcc Na, fcc Rh, black P (measured enthalpies usually start from red P or else from white P, which lies higher) and O₂ molecules.", "Without a U, r²SCAN can turn an insulating oxide or halide with moments into a metal.", "r²SCAN can give a metal moments that are too large, or that the real one lacks, and can choose the wrong order."], "caution": "Some of these results are doubtful; see the notes after them.", "values": {"formation_energy_eV_per_atom": -1.966, "energy_above_hull_meV_per_atom": 0, "cohesive_energy_eV_per_atom": 5.07, "band_gap_eV": 0.0, "states_at_fermi_level_per_eV_per_atom": 0.28, "unenhanced_sommerfeld_coefficient_mJ_per_K2_per_mol_of_atoms": 0.66, "density_g_per_cm3": 3.85, "volume_Å3_per_atom": 11.83, "magnetic_order": "ferromagnetic", "kind_of_order_is_decided_in_this_method": false, "net_moment_μB_per_formula_unit": 1.0, "dimensions_of_bonding": 3, "is_polar": false, "nearest_neighbours_Å": {"P–O": 1.51, "Rh–O": 1.97, "Na–O": 2.31}, "neighbours": {"Na": "8 O (2 at 2.31, 4 at 2.70 to 2.73 and 2 at 3.09 Å, the nearest two 180° apart) [2 more O at 3.39 Å]", "Rh1 and Rh2": "6 O at 1.97 to 2.02 Å [RhO₆ octahedron, angles 85 to 95°]", "P1 and P2": "4 O at 1.51 to 1.60 Å", "O1": "1 P at 1.54 Å, 1 Rh at 2.00 Å (P–O–Rh 127°) and 1 Na at 2.31 Å", "O2": "1 P at 1.51 Å, 1 Rh at 1.99 Å (P–O–Rh 146°) and 1 Na at 3.09 Å", "O3": "2 P at 1.59 and 1.60 Å (132° apart)", "O4 and O7": "1 P at 1.53 to 1.54 Å, 1 Rh at 2.01 to 2.02 Å (P–O–Rh 123 to 129°) and 1 Na at 2.70 to 2.73 Å", "O5 and O6": "1 P at 1.51 to 1.52 Å and 1 Rh at 1.97 Å (P–O–Rh 132 to 137°)"}, "shortest_distances_of_other_pairs_Å": {"Na–P": 3.22, "Na–Rh": 3.6}, "lowest_mixture_of_other_formulas": [{"formula": "RhP3O9", "space_group": "P-1", "share_of_atoms": 0.619, "formation_energy_eV_per_atom": -2.007, "structure_is_by_analogy": true}, {"formula": "NaPO3", "space_group": "P-1", "share_of_atoms": 0.238, "formation_energy_eV_per_atom": -2.407, "structure_is_from": "the Materials Project"}, {"formula": "RhO2", "space_group": "P4_2/mnm", "share_of_atoms": 0.143, "formation_energy_eV_per_atom": -0.956, "structure_is_from": "the Materials Project"}], "energy_above_that_mixture_meV_per_atom": -14}, "structure": {"cell": {"a": 4.752, "b": 6.963, "c": 7.859, "alpha": 91, "beta": 91.58, "gamma": 107.01}, "sites": [["Na", "1a", 0, 0, 0], ["Rh", "1b", 0, 0, 0.5], ["Rh", "1e", 0.5, 0.5, 0], ["P", "2i", 0.0429, 0.6318, 0.7588], ["P", "2i", 0.384, 0.7611, 0.3052], ["O", "2i", 0.1059, 0.3358, 0.0767], ["O", "2i", 0.1312, 0.8216, 0.6593], ["O", "2i", 0.1851, 0.5408, 0.3514], ["O", "2i", 0.1905, 0.9029, 0.3036], ["O", "2i", 0.3174, 0.566, 0.7899], ["O", "2i", 0.3782, 0.2034, 0.5556], ["O", "2i", 0.4897, 0.7559, 0.1227]], "relaxed_in": "r²SCAN", "before_relaxation": {"source": "a guess, made by putting other elements into another crystal's structure, and relaxing or resizing it with learned potentials", "space_group": "P1", "cell": {"a": 4.783, "b": 6.968, "c": 7.88, "alpha": 91.01, "beta": 92.16, "gamma": 106.21}, "sites": [["Na", "1a", 0, 0, 0], ["Rh", "1a", 0.0374, 0.0011, 0.5029], ["Rh", "1a", 0.5379, 0.5009, 0.0032], ["P", "1a", 0.0051, 0.3735, 0.246], ["P", "1a", 0.0712, 0.6296, 0.7606], ["P", "1a", 0.4178, 0.7642, 0.3071], ["P", "1a", 0.6575, 0.2396, 0.699], ["O", "1a", 0.1511, 0.3344, 0.0836], ["O", "1a", 0.1624, 0.8164, 0.6597], ["O", "1a", 0.2131, 0.899, 0.3022], ["O", "1a", 0.2337, 0.5429, 0.356], ["O", "1a", 0.3392, 0.5574, 0.7939], ["O", "1a", 0.421, 0.1963, 0.5594], ["O", "1a", 0.5211, 0.7567, 0.1254], ["O", "1a", 0.5571, 0.2466, 0.8807], ["O", "1a", 0.6531, 0.8077, 0.4467], ["O", "1a", 0.7368, 0.4452, 0.213], ["O", "1a", 0.8427, 0.4596, 0.6495], ["O", "1a", 0.8604, 0.1034, 0.7035], ["O", "1a", 0.9126, 0.1864, 0.3463], ["O", "1a", 0.9238, 0.6677, 0.9226]]}}, "notes_on_the_results": {"notes": ["DFT reaches this structure both by itself and after a learned potential has taken the relaxation's first steps. No distortion of lower symmetry was looked for, except any that an order of spins or orbitals brings, so the crystal may be unstable against one.", "The crystal's relaxation began in space group P1 with 21 atoms in the primitive cell, and ended within 0.03 Å of the higher symmetry of space group P-1.", "Through its 8 O, Na shares edges with 4 Rh and 2 P, and corners with 4 P. Through its 6 O, each Rh shares edges with 2 Na, and corners with 6 P. Through its 4 O, P1 shares an edge with 1 Na, and corners with 3 Rh and 1 P (P–O–P 132°). Through its 4 O, P2 shares corners with 2 Na, 3 Rh and 1 P (P–O–P 132°).", "Another structure of this formula, one built by analogy with a form of NaRu₂P₄O₁₄, in space group P1, is level with the crystal, and has nearly the same volume.", "The magnetic order is undecided, since the lowest states are too close to rank with confidence.", "Its Fermi level lies about 0.2 eV below a gap of about 1.6 eV, with 1 hole between them for every 21 atoms. A functional without exact exchange, or a high symmetry, can spread out a carrier that the real crystal traps."]}, "run_times": {"relaxation_and_ground_state": ["The learned potential PET-MAD, first guess at the structure, which DFT may not use (21 atoms): 16 s on 4 vCPUs (Intel Xeon).", "r²SCAN single point, 21 runs: from 13 s (21 atoms, 120 k-points, light settings) to 76 s (84 atoms, 40 k-points, spin-polarised, light settings) on 16 vCPUs, summing to 11 min.", "r²SCAN relaxation, 17 runs: from 32 s (21 atoms, 72 k-points, spin-polarised, 6 steps) to 5.1 min (42 atoms, 90 k-points, spin-polarised, 14 steps) on 16 vCPUs, summing to 43 min.", "r²SCAN single point with band energies, 3 runs (21 atoms, 432 k-points, spin-polarised): from 81 s to 2.6 min (both of those: bands at 30 k-points) on 16 vCPUs (AMD EPYC), summing to 5.9 min.", "Together these used 16 vCPU-hours."]}}